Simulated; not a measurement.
{"step": "RuH2(PF3)2* → RuH2(PF3)* + PF3*", "covered_by": "Al*, 8 in the cell, or 7.4 a nm²", "face": "RuAl(100)", "about": "Part of a network of reactions for the thermal atomic layer deposition of RuAl on itself. The slab was cut from the crystal at rev-vdW-DF2's lattice (a = 2.993 Å), and is 8.8 Å thick, with its lowest 57% of atoms held and Al outermost. In rev-vdW-DF2 it had the lowest surface energy of 8 endings of 5 low-index faces that aren't polar, each in its smallest cell, at chemical potentials midway between those of the film's equilibria with its two neighbouring solids. In rev-vdW-DF2's tests of this slab with Cl, CO and an adatom, a finer k-mesh than the energies' moved an energy of adsorption by up to 0.02 eV (0.9%), a wider cell (where the site was the same) by 0.02 eV (0.9%), and more held layers by 0.02 eV (1.2%), where the percentages are of those energies' mean size.", "method": "Plane-wave PAW DFT in our DFT code. rev-vdW-DF2 made the structures and vibrations, from starts that learned potentials proposed, and r²SCAN+rVV10, optB88-vdW and RPBE are single points on those structures. optB88-vdW is close kin to rev-vdW-DF2, so their agreement shows little. RPBE has no dispersion, so it binds large fragments too weakly, to the slab and to each other. A star marks what is adsorbed. Energies are electronic, with no zero-point energy unless they say so. PET-MAD ran with D3 dispersion. The slab is Al48Ru36, with its lowest 48 atoms held, in a cell of 1.07 nm² by 27.5 Å, with a dipole correction. Its k-mesh is 2×2 shifted for structures and 3×3 for energies, which are extrapolated from a Gaussian smearing of 0.2 eV. Each energy had a search for lower electronic states. rev-vdW-DF2's also tested for a magnet, and the other methods have spin only where it found one. In a bond or a structure the slab's atoms are marked (s) and the layer's (l), and z is from the slab's highest atom under the layer alone. Atoms count as bonded within 1.22 times the sum of their covalent radii plus 0.1 Å, and hollows of different stacking aren't told apart. Wavenumbers are with the slab held still, so by the reduced mass the stretch of a bond to one of its atoms is too low, by up to about half where that atom is much the lighter. The layer is held still too, so the stretch of a heavy atom's bond to one of its light atoms can be several times too low. The layer serves as the surface. Its atoms stay near their places in the lowest arrangement found in which all touch the slab, and none of the slab's moves by over about 1.8 Å. Each energy is taken against that layer alone. Whatever the equation names is added to the whole layer. Whether such a layer would form, or last at a process's temperature, isn't tested here. Each reactant and product is at its lowest found, in a cell of its own with the whole layer.", "the_layer_alone_in_rev-vdW-DF2": {"copies_by_their_bonds": {"Al to 4 Al": 4, "Al to 4 Al and 1 Ru": 4}, "contacts_of_bonding_length_between_copies": {"Al–Al": 12}}, "search": "The learned potential PET-MAD began 18 scans and 40 guesses with the bonds half made, and refined the lowest. DFT tried 3 of its lowest paths, and a lower one may exist. Moves between sites are taken to be faster than the step.", "known_errors": ["Against 15 barriers of small molecules on Ru, Rh, Ir and NiAl, derived from measurements (three are those of functionals that match molecular beams, one of them RPBE), the mean absolute error was 0.41 eV (46% of the mean size) in rev-vdW-DF2, 0.50 (55%) in r²SCAN+rVV10, 0.35 (39%) in optB88-vdW and 0.16 (18%) in RPBE. On average rev-vdW-DF2 put the 7 from the gas 0.56 eV (77%) too low, the 5 splittings on the surface 0.29 eV (31%) too low and the 3 recombinations 0.28 eV (22%) too high. In rev-vdW-DF2, 29 differences between them of over 0.2 eV (0.87 on average) were 58% off, and 86% had the right sign. So rev-vdW-DF2 missed our pass mark (0.2 eV and 25%, with differences under 50% off and 85% right in sign). RPBE met it. Trends between faces are barely tested. No measured case had a halogen, a precursor or a large ligand, or was on Mo or a silicide.", "In all 26 whole reactions that were checked against tabulated enthalpies (of metal halides, carbonyls and RuO₄), all four methods put the way from the gaseous precursor to the film too far uphill, by a mean 1.6 to 1.9 eV a molecule (47% to 57% of the mean size). Their spread doesn't show this error, and how it's shared among the steps is unknown.", "That check is of clean faces. Among spectators only two values were checked, water's binding among O on Ru and CO's barrier to burning among O on Rh (with 0.44 of a layer, against the measured 0.5), and the mean absolute error was 0.18 eV (20% of the mean size) in rev-vdW-DF2, 0.33 (37%) in r²SCAN+rVV10, 0.18 (21%) in optB88-vdW and 0.27 (30%) in RPBE. These are too few for a pass.", "A lower arrangement may exist. A fragment that is no step's reactant has seldom had such a start.", "Of 161 random states and tops on covered faces, a search twice as long from another seed found one lower by over 0.1 eV for 29 (18%), by 1.12 eV at most, and only a higher one for 25. It found one for 1 of the 2 that had none.", "In 14 random cases with no spin in the narrower cells, VASP's r²SCAN+rVV10 gave the saddles' heights over their two ends within 0.008 eV of this program's on average (1.0% of their mean size), and 0.04 eV at worst."], "outcome": "The top is a saddle that was converged on DFT's forces, with a negative curvature along its mode. DFT relaxations from its two sides gave the structures before and after it. Those could stop at 0.05 eV/Å, so either may be a shelf and no true minimum.", "top_above_the_reactants_eV": {"covered": {"rev-vdW-DF2": 1.07, "r²SCAN+rVV10": 1.05, "optB88-vdW": 1.09, "RPBE": 0.97, "range": "0.12 eV, 11% of their mean size (0.04 eV without RPBE)"}, "clean": {"rev-vdW-DF2": 1.74, "r²SCAN+rVV10": 2.1, "optB88-vdW": 1.65, "RPBE": 1.51}}, "top_above_the_products_eV": {"covered": {"rev-vdW-DF2": 0.86, "r²SCAN+rVV10": 0.8, "optB88-vdW": 0.89, "RPBE": 0.82, "range": "0.09 eV, 11% of their mean size (0.09 eV without RPBE)"}}, "reaction_energy_eV": {"covered": {"rev-vdW-DF2": 0.21, "r²SCAN+rVV10": 0.25, "optB88-vdW": 0.2, "RPBE": 0.15, "range": "0.10 eV, 49% of their mean size (0.05 eV without RPBE)", "signs": "agree"}}, "rise_of_the_top_from_the_clean_face_eV": {"rev-vdW-DF2": -0.2, "r²SCAN+rVV10": -0.79, "optB88-vdW": -0.08, "RPBE": 0.04, "range": "0.83 eV, 299% of their mean size (0.71 eV without RPBE)", "signs": "differ, but only by RPBE's"}, "rates": {"about": "By transition-state theory, at kT/h over the highest in free energy of the top and the two sides, with no tunnelling, diffusion or count of equivalent paths. Where two fragments meet, a constant is per site, and is to be multiplied by both coverages. The adsorbate's atoms vibrate harmonically on a rigid slab, with imaginary modes and those under 50 cm⁻¹ raised to that, which understates the entropy of what is loosely bound. They leave out the layer's own vibrations and the entropy of its arrangements.", "°C": [200, 300, 400], "forward": {"rev-vdW-DF2_zero_point_change_to_the_top_eV": -0.05, "rev-vdW-DF2_prefactor_over_the_top_at_300_°C_per_s": "1.0e+13", "log10_rate_constant_per_s": {"rev-vdW-DF2": [2.0, 4.0, 5.4], "r²SCAN+rVV10": [2.3, 4.2, 5.6], "optB88-vdW": [1.8, 3.8, 5.2], "RPBE": [3.1, 4.9, 6.1], "range": [1.3, 1.1, 0.9], "range_without_RPBE": [0.5, 0.4, 0.4]}}, "backward": {"rev-vdW-DF2_zero_point_change_to_the_top_eV": 0.0, "rev-vdW-DF2_prefactor_over_the_top_at_300_°C_per_s": "1.6e+12", "log10_rate_constant_per_s": {"rev-vdW-DF2": [3.0, 4.6, 5.8], "r²SCAN+rVV10": [3.7, 5.2, 6.3], "optB88-vdW": [2.7, 4.3, 5.5], "RPBE": [3.5, 5.0, 6.1], "range": [1.0, 0.9, 0.8], "range_without_RPBE": [1.0, 0.9, 0.8]}}}, "in_rev-vdW-DF2": {"apart": {"RuH2(PF3)2*": "Ru to 4 Al; H to 1 Al (×2)", "RuH2(PF3)*": "Ru to 5 Al; H to 1 Al (×2)", "PF3*": "P to 1 Al"}, "along_the_path": {"before": {"eV_against_the_top_on_the_structures_mesh": -0.95, "parting_Ru1–P3_Å": 2.22, "bonded": "Ru to 4 Al; H to 1 Al (×2)"}, "top": {"eV_against_the_top_on_the_structures_mesh": 0.0, "parting_Ru1–P3_Å": 2.94, "bonded": "Ru to 5 Al; P to 1 Al; H to 1 Al (×2)"}, "after": {"eV_against_the_top_on_the_structures_mesh": -0.22, "parting_Ru1–P3_Å": 4.66, "bonded": "Ru to 5 Al; H to 1 Al"}}, "at_the_top": {"bonds_to_the_slab_Å": {"Ru1–Al(l)": [2.51, 2.51, 2.53, 2.56], "Ru1–Al(s)": [2.89], "P3–Al(l)": [2.51], "H10–Al(l)": [1.88], "H11–Al(l)": [1.85]}, "own_bonds_Å": {"Ru1–P3": 2.94, "F2–P3": 1.61, "P3–F4": 1.59, "P3–F5": 1.58, "Ru1–P7": 2.23, "F6–P7": 1.58, "P7–F8": 1.59, "P7–F9": 1.58, "Ru1–H10": 1.7, "Ru1–H11": 1.72}, "bader_charge_e": -3.06, "bader_charges_e": {"Ru1": -1.78, "F2": -0.8, "P3": 2.06, "F4": -0.79, "F5": -0.79, "F6": -0.8, "P7": 2.34, "F8": -0.81, "F9": -0.79}, "work_function_eV": {"the_layer_alone": 4.17, "with_it": 4.86}, "wavenumbers_cm-1": "53i 21 30 32 48 56 80 102 119 129 146 151 199 218 266 300 342 348 353 427 452 488 515 709 774 794 813 829 837 904 935 1516 1717", "structure_Å": "Ru1 0.00 0.00 2.96; F2 3.97 1.35 4.68; P3 2.49 0.88 4.25; F4 2.49 -0.37 5.22; F5 1.74 1.98 5.10; F6 -0.21 -2.18 5.45; P7 -0.69 -0.76 4.94; F8 -2.24 -0.98 5.18; F9 -0.41 0.05 6.27; H10 -0.77 1.42 3.49; H11 1.14 -1.28 2.85; Al(s) -0.04 0.07 0.08; Al(l) -0.50 2.19 1.80; Al(l) -2.22 -0.35 1.84; Al(l) 2.07 0.92 1.77; Al(l) -0.02 -2.20 1.75"}}, "doubts": ["Some of these results are doubtful; see the notes after them."], "notes_on_the_results": {"doubts": ["In rev-vdW-DF2 1 of 4 starts of RuH2(PF3)2* on the clean face didn't stay as they were. The lowest of those became RuH2(PF2)(PF3)* + F*, 0.38 eV below the given state, which may be short-lived.", "In rev-vdW-DF2 1 of 3 starts of PF3* on the clean face didn't stay as they were. The lowest of those became 3 F* + P*, 2.74 eV below the given state, which may be short-lived."]}, "run_times": ["a search for a fragment's layers with the learned potential PET-MAD (108 atoms): 731 s on 16 vCPUs (AMD EPYC).", "anneals by molecular dynamics, and relaxations with a learned potential, and not DFT (92 atoms): 118 s on one shared H100.", "relaxations with a learned potential, and not DFT (92 atoms): 1 s on one shared H100.", "rev-vdW-DF2 relaxation of a slab in our DFT code, 5 runs (92 atoms): 37 to 74 s each on 16 vCPUs (AMD EPYC, Intel Xeon).", "rev-vdW-DF2 single point on a slab in our DFT code, with a search for lower electronic states, 4 runs (92 to 103 atoms): 19 to 264 s each on 16 vCPUs (AMD EPYC).", "a search for a fragment's poses with the learned potential PET-MAD (103 atoms): 1,007 s on 16 vCPUs (Intel Xeon).", "a search for a step's saddles with the learned potential PET-MAD (103 atoms): 1,307 s on 16 vCPUs (AMD EPYC).", "rev-vdW-DF2 search for a saddle and its ends in our DFT code, with the learned potential PET-MAD choosing the steps (103 atoms): 2,264 s on 16 vCPUs (Intel Xeon).", "r²SCAN+rVV10 single point on a slab in our DFT code, with a search for lower electronic states, 2 runs (92 to 103 atoms): 193 to 402 s each on 16 vCPUs (Intel Xeon).", "optB88-vdW single point on a slab in our DFT code, with a search for lower electronic states, 2 runs (92 to 103 atoms): 40 to 45 s each on 16 vCPUs (AMD EPYC).", "RPBE single point on a slab in our DFT code, with a search for lower electronic states, 2 runs (92 to 103 atoms): 40 to 49 s each on 16 vCPUs (AMD EPYC, Intel Xeon).", "rev-vdW-DF2 force constants of an adsorbate by finite differences in our DFT code, 2 runs (103 atoms): 569 to 990 s each on 16 vCPUs (AMD EPYC, Intel Xeon)."]}